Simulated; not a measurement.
{"formula": "Ge4TeSe3", "space_group": "Pmn2_1", "property": "Seebeck coefficient against doping and temperature", "of": {"carriers": "electrons"}, "method": {"name": "Boltzmann equation at a constant relaxation time, on HSE06's bands with spin–orbit coupling, as our own script fitted them to its levels and r²SCAN's", "program": "The DFT code and BoltzTraP2 26.3.1", "known_error": "In our tests on 16 doped crystals with gaps under 1 eV in r²SCAN, it missed 66 measured coefficients by 20 μV/K in the median, and nine in ten by under 70. Our checks add no k-points between the lines that a note describes, so a value can occasionally be off by several times what they show, above all where many bands cross near an edge, as in a supercell."}, "notes": ["Each mass is that of one parabolic band with as many electrons and the same conductivity or Seebeck coefficient. Those are of the electrons alone, and count the undoped crystal's own among them.", "The values without an axis are for grains of all orientations side by side.", "While one sign of carrier conducts, the coefficient depends on how the relaxation time changes with energy, and not on its length. The second set of values has scattering in proportion to the density of states, which in doped crystals missed measurements by more, nearly always falling short, and sometimes had the wrong sign.", "Doping only moves the Fermi level in the static crystal's bands, which is crude at 10²¹ per cm³. Phonon drag and polarons are left out, and whether the crystal can be so doped or so heated isn't calculated.", "The remaining notes are on the crystal's structure and ground state.", "Without spin–orbit coupling, a narrow gap in r²SCAN+rVV10 of a compound of Sb, Te, Hg or Tl can be too wide as well as too narrow."], "caution": "Some of these results are doubtful; see the notes after them.", "structure": {"cell": {"a": 11.43, "b": 5.817, "c": 5.823}, "sites": [["Ge", "2a", 0, 0.2087, 0], ["Ge", "2a", 0, 0.7597, 0.4687], ["Ge", "4b", 0.2452, 0.712, 0.9689], ["Te", "2a", 0, 0.2449, 0.5223], ["Se", "2a", 0, 0.7632, 0.0276], ["Se", "4b", 0.2495, 0.2698, 0.0242]], "relaxed_in": "r²SCAN+rVV10", "starting_structure": "a calculated one from the Alexandria database"}, "values": {"net_doping_per_cm3": [1e+18, 1e+19, 1e+20, 1e+21], "seebeck_coefficient_microvolt_per_K": {"300 K": [-463, -271, -110, -48], "600 K": [-571, -377, -197, -91], "900 K": [-206, -442, -267, -131]}, "seebeck_coefficient_with_scattering_by_density_of_states_microvolt_per_K": {"300 K": [-402, -212, -70, -11], "600 K": [-497, -303, -125, -23], "900 K": [-258, -352, -172, -44]}, "seebeck_coefficient_by_axis_microvolt_per_K": {"a": {"300 K": [-473, -279, -109, -45], "600 K": [-568, -373, -188, -85], "900 K": [-161, -429, -254, -122]}, "b": {"300 K": [-470, -276, -115, -56], "600 K": [-581, -388, -208, -106], "900 K": [-121, -456, -286, -148]}, "c": {"300 K": [-440, -250, -107, -44], "600 K": [-570, -375, -205, -86], "900 K": [-436, -454, -273, -126]}}, "conductivity_over_relaxation_time_1e18_per_ohm_m_s": {"300 K": [0.064, 0.64, 6.4, 59], "600 K": [0.063, 0.63, 6.2, 57], "900 K": [0.12, 0.61, 6.0, 55]}, "conductivity_over_relaxation_time_by_axis_1e18_per_ohm_m_s": {"a": {"300 K": [0.097, 0.98, 10, 79], "600 K": [0.098, 0.98, 9.6, 76], "900 K": [0.19, 0.92, 8.8, 73]}, "b": {"300 K": [0.042, 0.42, 4.4, 48], "600 K": [0.044, 0.44, 4.4, 48], "900 K": [0.1, 0.46, 4.5, 47]}, "c": {"300 K": [0.055, 0.53, 4.4, 50], "600 K": [0.048, 0.47, 4.6, 47], "900 K": [0.076, 0.47, 4.6, 44]}}, "undoped_seebeck_coefficient_microvolt_per_K": {"600 K": 262, "900 K": 136}, "undoped_seebeck_coefficient_with_scattering_by_density_of_states_microvolt_per_K": {"600 K": null, "900 K": null}, "undoped_seebeck_coefficient_by_axis_microvolt_per_K": {"a": {"600 K": 288, "900 K": 184}, "b": {"600 K": 449, "900 K": 222}, "c": {"600 K": null, "900 K": null}}, "undoped_conductivity_over_relaxation_time_1e18_per_ohm_m_s": {"600 K": 0.0044, "900 K": 0.12}, "undoped_conductivity_over_relaxation_time_by_axis_1e18_per_ohm_m_s": {"a": {"600 K": 0.007, "900 K": 0.19}, "b": {"600 K": 0.0043, "900 K": 0.11}, "c": {"600 K": 0.0017, "900 K": 0.055}}, "undoped_carriers_of_each_sign_per_cm3": {"600 K": 2.5e+16, "900 K": 7.9e+17}, "fermi_level_above_the_conduction_band_bottom_eV": {"300 K": [-0.07, -0.01, 0.09, 0.33], "600 K": [-0.2, -0.08, 0.06, 0.32], "900 K": [-0.34, -0.18, 0.01, 0.29]}, "conductivity_mass_in_electron_masses": {"300 K": [0.44, 0.44, 0.44, 0.48], "600 K": [0.45, 0.45, 0.45, 0.5], "900 K": [0.47, 0.47, 0.47, 0.52]}, "seebeck_mass_in_electron_masses": {"300 K": [0.79, 0.8, 0.87, 1.6], "600 K": [0.93, 0.94, 1.0, 1.6], "900 K": [1.1, 1.1, 1.2, 1.7]}, "highest_power_factor_over_relaxation_time_1e10_W_per_m_K2_s": {"300 K": 13, "600 K": 47, "900 K": 93}, "doping_at_that_power_factor_per_cm3": {"300 K": 1e+21, "600 K": 1e+21, "900 K": 1e+21}, "seebeck_coefficient_at_that_power_factor_microvolt_per_K": {"300 K": -49, "600 K": -91, "900 K": -131}, "with_a_coefficient_of_at_least_100_microvolt_per_K": {"highest_power_factor_over_relaxation_time_1e10_W_per_m_K2_s": {"300 K": 7.7, "600 K": 45}, "doping_at_that_power_factor_per_cm3": {"300 K": 9e+19, "600 K": 8e+20}, "seebeck_coefficient_at_that_power_factor_microvolt_per_K": {"300 K": -116, "600 K": -101}}, "gap_of_these_bands_eV": 0.81}, "ground_state": {"method": "r²SCAN+rVV10", "program": "dft", "energy_above_hull_meV_per_atom": 69, "magnetic_order": "none"}, "notes_on_the_results": {"notes": ["The bands are r²SCAN's, corrected by a fit to HSE06's own levels at 35 k-points. Near the edges the fit misses a point that is left out of it by about 6 meV, on average.", "The bands have a gap of 0.81 eV, against a gap of 0.64 eV in r²SCAN with spin–orbit coupling. HSE06 was made self-consistent on a thin k-mesh, which can widen a narrow gap by about 0.05 eV.", "Within 0.3 eV of their bottom, the conduction bands have minima at a point near k = (0, 0.5, 0.45) (2 valleys, in one spin–orbit branch), at a point near k = (0, 0.5, 0.45) (one valley, in one spin–orbit branch), at a point near k = (0, 0.44, 0.5) (2 valleys, 0.18 eV higher) and at the zone-boundary point k = (0, 0.5, 0.5) (one valley, in one spin–orbit branch, 0.21 eV higher). Here k is in the reciprocal axes of the conventional cell. Valleys with a barrier of under 15 meV between them count as one. Where the coupling parts the spins, a valley that is named for a point may lie beside it. Where two bands cross, the interpolation can make the crossing look like a valley.", "The sums count the calculated bands' states within 1.2 eV of the band edges, with BoltzTraP2's limit on the Fermi function's argument (fd._FD_XMAX) set to 60. For the second set, our script finds the mean squared velocity at each energy in bins of 0.005 meV, on up to eight randomly shifted k-meshes.", "BoltzTraP2 interpolated the bands from 2,465 k-points that symmetry leaves distinct, and misses further points near the edges by about 3 meV. The crystal's lattice planes lie up to 11.4 Å apart, so each k-point near a band edge was put on a line of 16 across the zone, at right angles to those planes. As a check, the sums were repeated with lines of half as many, and with a Fourier series that is smoother from one line to the next, each time with other random shifts. That changes the given tables of Seebeck coefficients and conductivities by 4% or less, with a coefficient's size taken as at least 86 μV/K and at most 500. Any that it changes by over 5%, or doesn't give, is null, as is an axis's coefficient wherever its conductivity is. So is any mass or power factor that rests on one, or itself changes by over 10%, or whose best doping isn't settled.", "The undoped crystal's own electrons and holes change the coefficient by 10 μV/K or more up to 10¹⁹ per cm³ at 900 K, and the second set's often at heavier doping and lower temperature too. Those values hang on the gap, and on giving electrons and holes the same relaxation time.", "The undoped values hang on the gap, and the coefficient above all on the assumption that electrons and holes have the same relaxation time. At 600 K they hold only for a perfect crystal, since a real one's defects can outnumber so few carriers. At 300 K so few carriers cross the gap that they aren't given.", "The highest power factor is sought among the dopings of 10¹⁷ to 10²¹ per cm³ that give the coefficient the carriers' own sign, and leave the Fermi level within 0.5 eV of the gap. At 600 and 900 K it is still rising at one of those limits. At 300 and 600 K its coefficient is under 100 μV/K in size, so the carriers' own conduction of heat would leave a poor thermoelectric."]}, "run_times": {"this_property": ["r²SCAN single point, 2 runs (16 atoms): 22 s (24 k-points) and 40 s (100 k-points) on 4 vCPUs (Intel Xeon 6975P-C).", "r²SCAN single point with band energies, 5 runs (16 atoms, 64 k-points): from 28 s (bands at 30 k-points) to 87 s (bands at 78 k-points) on 4 vCPUs, summing to 5.2 min.", "r²SCAN+SOC single point with band energies, 18 runs (16 atoms, 48 k-points): from 22 s (bands at 5 k-points) to 2.1 min (bands at 51 k-points) on 16 vCPUs, summing to 23 min.", "Gaussian-process model of a hybrid's correction to the bands, 3 runs: 8 s each on 4 vCPUs (AMD EPYC), summing to 24 s.", "HSE06+SOC single point with band energies, 4 runs (16 atoms, 8 k-points, light settings): from 1.7 min (bands at 6 k-points) to 3.5 min (bands at 9 k-points) on 32 vCPUs (AMD EPYC), summing to 11 min.", "r²SCAN+SOC single point with band energies, 30 runs (16 atoms, 48 k-points): from 80 s to 9.3 min (both of those: bands at 60 k-points) on 16 vCPUs (Intel Xeon), summing to 90 min.", "BoltzTraP2, band interpolation and Boltzmann transport, 3 runs (16 atoms, 40 bands): from 48 s (1,734 irreducible k-points) to 1.7 min (2,465 irreducible k-points) on 4 vCPUs, summing to 3.8 min.", "BoltzTraP2, band interpolation and search for valleys (16 atoms, 40 bands, 668 irreducible k-points): 12 s on 4 vCPUs (Intel Xeon).", "Together these used 36 vCPU-hours."]}}